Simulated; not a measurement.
{"material": "amorphous SiO₂/largely crystalline HfO₂ with an oxide layer of 75% Al and 25% Ho", "family": "dipole layers between amorphous silica and largely crystalline hafnia", "design": {"dopant": "Al", "codopant": "Ho", "share": 25}, "added_cations_1e14_per_cm2": {"Al": 5.44, "Ho": 1.81}, "method": "Learned potentials made this structure. NEP89 quenched the two films, and PET-MAD relaxed them, and then, with every mass set to 25 u, melted the middle of the stack at 5000 K, held it at 3200 K for 4.5 ps, cooled it to 1400 K in 9 ps and then to 100 K, and relaxed it. r²SCAN in our DFT code at 500 eV (PAW, Γ point, dipole correction) then relaxed it for up to 12 steps, towards 0.12 eV/Å. Atoms tagged 0 stayed where the potentials put them, and those tagged 2 moved as one body. The undoped stacks' and crystalline oxides' values were calculated beforehand in our DFT code, with the same PAW files. A threshold shift is the vacuum step of a blank, which is the same stack with a layer of HfO₂, less this stack's. The learned potential is poor for open 4f shells, so it melted Y in place of Ho, and only the DFT relaxation tells the two apart. There Ho is trivalent, with its 4f electrons held in the core, so their levels are left out of the gap.", "check_against_measurements": "This method missed its check: for six elements, differences between mean shifts were 0.32 V off, where 0.25 was allowed and predicting no change gives 0.44. That supports a large change's direction, and not its size. The other quantities are unchecked. Measured with Al alone, in other stacks: +40 mV for each 10¹⁴/cm² (Suarez-Segovia et al., IEEE Electron Device Letters), and +0.12 V for 0.56 nm of its oxide (Zheng et al., IEEE Transactions on Electron Devices, 2022). No measured shift was compared for Ho.", "limits": "There is no silicon channel, gate metal or fixed charge, and the layer was put at the interface by hand. The potentials have no explicit long-range electrostatics. PET-MAD's energies favour large dipoles more than r²SCAN's do, so it probably exaggerates differences between layers. The slab's free faces can set its gap. The melt's height is fixed by an assumed volume for each oxide, which the added thickness mostly repeats.", "note": "This is one small glass. Its step scatters from glass to glass by 0.6 to 1.2 V, depending on the layer, so only the mean of many is a prediction. A state's shares are as our DFT code divides it among the atoms, and another division would give other shares.", "caution": "Some of these results are doubtful; see the notes after them.", "zero_of_the_shifts": "The blank only adds HfO₂ to HfO₂, which should shift nothing, yet its vacuum step lies 0.26 ± 0.05 V from that of the stack with no layer, for an unknown cause. So the zero of these shifts is unsure by about that much, and those from the blank were mostly more negative than the measured ones.", "threshold_shift_of_all_cells_V": {"mean": 0.084, "standard_error": 0.072, "cells": 127, "mean_from_the_stack_with_no_layer": 0.348}, "r2SCAN": {"vacuum_step_hafnia_less_silica_eV": -2.363, "slab_gap_eV": 3.774, "highest_filled_state_shares": {"O": 0.95, "Si": 0.04, "Hf": 0.0, "Al": 0.01, "Ho": 0.0}, "lowest_empty_state_shares": {"O": 0.39, "Si": 0.0, "Hf": 0.61, "Al": 0.0, "Ho": 0.0}, "threshold_shift_V": 0.435, "largest_force_left_eV_per_angstrom": 0.093, "dopants": {"Al": {"effective_coordination_number": 4.29, "oxygen_bond_angstrom": 1.797, "share_of_its_oxygens_on_Si": 0.44, "share_of_its_oxygens_on_Hf": 0.56}, "Ho": {"effective_coordination_number": 4.57, "oxygen_bond_angstrom": 2.235, "share_of_its_oxygens_on_Si": 0.33, "share_of_its_oxygens_on_Hf": 0.67}}, "Si_O_Si_bridges": 40, "oxygens_on_one_Si": 16, "O_O_bonds": 0}, "structure_from_the_learned_potentials": {"cell_angstrom": [10.5, 10.5, 28.0], "elements": "O O O O Si O O Si Si Si O O Si O O O O Si Si O O O O O Si Si O Si O O O O O Si Si Si O Si Si Si Si O O O O O O Si O O O O O O O O O O Si Si Si O O Si O O Si O O O Si O O O O O Hf O O Hf O O O O Hf O O O O O O O Hf O Hf O Hf O O Hf O O Hf Hf Hf Hf O Hf Hf O O Hf O O Hf O O O O O O Hf Hf O Hf O O O O O Hf Hf Hf O O Hf O Hf O O Hf O O O O Al O Al O O Al Ho Al O O O O O O O Al Ho O Al", "tags": "10110100000110001001000101100101011111111000110110010101111011101001000121111222212212211111221112221112111221121212212121112112121222221221122211111111111111111111", "positions_angstrom": [[1.318, 5.321, 10.184], [8.428, 9.501, 7.152], [1.185, 2.758, 9.41], [3.036, 7.852, 15.494], [6.46, 1.243, 5.675], [8.006, 7.269, 11.95], [7.334, 5.438, 5.392], [0.918, 10.482, 6.189], [5.293, 10.36, 7.92], [8.407, 6.592, 5.851], [3.147, 2.494, 5.758], [9.909, 5.684, 12.629], [6.291, 9.075, 10.388], [2.041, 4.934, 5.728], [6.105, 4.55, 7.642], [6.341, 0.931, 7.268], [5.36, 10.254, 9.548], [0.314, 2.493, 8.002], [7.405, 8.448, 7.847], [2.269, 10.247, 9.712], [0.814, 1.424, 6.912], [8.409, 8.034, 5.02], [5.873, 8.886, 7.459], [4.864, 5.266, 9.811], [0.693, 5.272, 6.596], [4.075, 7.78, 11.929], [6.613, 2.25, 11.917], [3.574, 0.929, 5.804], [9.287, 2.164, 8.395], [5.202, 2.685, 9.324], [3.861, 0.274, 7.279], [4.347, 0.866, 11.449], [2.281, 0.068, 5.291], [0.904, 9.578, 9.068], [3.921, 9.086, 15.95], [8.868, 5.959, 11.434], [7.918, 9.329, 17.521], [0.553, 6.479, 9.357], [8.99, 1.217, 9.702], [7.972, 8.723, 12.709], [2.891, 0.025, 11.22], [7.872, 6.982, 7.343], [10.147, 10.115, 5.241], [5.003, 0.852, 5.005], [3.305, 6.397, 11.563], [0.854, 8.05, 9.628], [0.218, 3.897, 7.261], [8.074, 3.031, 11.864], [3.18, 3.748, 11.035], [9.927, 5.966, 5.825], [1.153, 6.205, 7.824], [7.452, 8.491, 9.448], [7.592, 0.254, 5.015], [3.118, 9.074, 11.926], [3.555, 4.084, 7.769], [7.988, 4.567, 11.307], [1.225, 5.538, 14.887], [8.651, 3.084, 13.409], [1.603, 3.808, 10.608], [6.264, 4.364, 6.01], [4.178, 5.046, 11.26], [10.11, 10.488, 9.56], [9.525, 6.269, 9.95], [4.898, 4.13, 8.682], [9.185, 2.163, 11.04], [6.743, 2.852, 5.561], [3.355, 4.049, 6.143], [0.988, 3.51, 12.129], [0.94, 9.397, 7.393], [4.732, 4.597, 5.455], [8.635, 9.6, 5.542], [7.446, 0.866, 9.762], [4.404, 9.504, 21.179], [8.03, 6.362, 17.325], [9.4, 9.34, 13.116], [8.338, 4.37, 19.302], [8.19, 2.457, 15.283], [7.173, 0.758, 22.939], [1.875, 9.502, 20.973], [0.633, 2.504, 22.561], [7.173, 7.76, 22.951], [3.941, 10.381, 14.912], [7.173, 4.253, 22.945], [4.73, 4.258, 22.988], [2.068, 2.511, 18.763], [4.729, 7.752, 22.99], [4.408, 2.506, 21.174], [5.435, 8.731, 16.44], [8.41, 0.783, 19.349], [2.988, 5.573, 17.156], [5.981, 4.197, 18.243], [2.911, 0.749, 19.411], [5.878, 2.505, 22.568], [9.651, 9.504, 21.182], [0.046, 4.376, 13.955], [3.078, 4.219, 19.378], [6.996, 2.475, 18.884], [4.731, 0.757, 22.99], [7.124, 6.013, 20.99], [5.876, 9.504, 22.571], [0.842, 2.438, 14.534], [5.887, 0.864, 18.653], [9.404, 0.426, 17.619], [0.628, 6.005, 22.564], [9.485, 4.714, 17.623], [2.247, 1.031, 15.607], [0.782, 1.152, 17.821], [3.29, 7.754, 21.459], [5.872, 6.005, 22.571], [5.694, 7.679, 18.948], [8.412, 2.461, 17.393], [8.537, 7.756, 21.472], [0.051, 6.446, 17.982], [7.123, 9.506, 20.986], [6.841, 6.094, 18.954], [4.407, 6.006, 21.171], [9.985, 4.258, 22.992], [0.664, 4.004, 18.425], [1.926, 7.758, 22.937], [8.901, 0.576, 15.581], [9.653, 6.008, 21.178], [1.911, 5.848, 18.76], [6.583, 9.472, 18.948], [8.328, 7.677, 19.398], [3.293, 4.256, 21.456], [5.171, 7.997, 10.729], [5.228, 4.828, 12.45], [1.88, 2.507, 20.973], [2.615, 7.757, 19.206], [1.926, 4.251, 22.93], [1.906, 9.587, 18.758], [3.295, 0.755, 21.456], [8.541, 4.257, 21.471], [9.986, 0.756, 22.99], [9.656, 2.508, 21.178], [0.631, 9.502, 22.563], [9.277, 8.194, 15.863], [8.543, 0.756, 21.468], [1.926, 0.752, 22.927], [10.474, 9.222, 18.222], [7.144, 7.805, 15.763], [1.877, 6.011, 20.977], [9.984, 7.753, 22.995], [7.128, 2.51, 20.984], [1.793, 0.839, 12.039], [9.337, 7.844, 17.767], [4.827, 7.534, 13.314], [5.278, 5.919, 13.827], [6.224, 2.494, 15.229], [6.568, 6.111, 15.0], [9.823, 9.569, 14.805], [5.119, 1.28, 13.549], [1.794, 2.214, 13.042], [0.89, 10.204, 15.224], [9.305, 4.181, 15.681], [7.161, 8.802, 14.112], [3.044, 2.44, 16.991], [4.038, 5.201, 14.853], [2.999, 9.889, 17.1], [3.266, 2.152, 14.053], [5.862, 1.509, 10.395], [4.569, 3.928, 16.476], [6.975, 9.65, 11.745], [2.711, 6.17, 15.493]]}, "structure_after_r2SCAN": {"cell_angstrom": [10.5, 10.5, 28.0], "elements": "O O O O Si O O Si Si Si O O Si O O O O Si Si O O O O O Si Si O Si O O O O O Si Si Si O Si Si Si Si O O O O O O Si O O O O O O O O O O Si Si Si O O Si O O Si O O O Si O O O O O Hf O O Hf O O O O Hf O O O O O O O Hf O Hf O Hf O O Hf O O Hf Hf Hf Hf O Hf Hf O O Hf O O Hf O O O O O O Hf Hf O Hf O O O O O Hf Hf Hf O O Hf O Hf O O Hf O O O O Al O Al O O Al Ho Al O O O O O O O Al Ho O Al", "tags": "10110100000110001001000101100101011111111000110110010101111011101001000121111222212212211111221112221112111221121212212121112112121222221221122211111111111111111111", "positions_angstrom": [[1.277, 5.319, 10.179], [8.428, 9.501, 7.152], [1.185, 2.742, 9.402], [2.992, 7.767, 15.401], [6.46, 1.243, 5.675], [7.899, 7.197, 11.88], [7.334, 5.438, 5.392], [0.918, 10.482, 6.189], [5.293, 10.36, 7.92], [8.407, 6.592, 5.851], [3.147, 2.494, 5.758], [9.8, 5.627, 12.577], [6.234, 9.042, 10.353], [2.041, 4.934, 5.728], [6.105, 4.55, 7.642], [6.341, 0.931, 7.268], [5.326, 10.242, 9.544], [0.314, 2.493, 8.002], [7.405, 8.448, 7.847], [2.23, 10.235, 9.704], [0.814, 1.424, 6.912], [8.409, 8.034, 5.02], [5.873, 8.886, 7.459], [4.824, 5.29, 9.784], [0.693, 5.272, 6.596], [4.031, 7.76, 11.892], [6.568, 2.19, 11.904], [3.574, 0.929, 5.804], [9.287, 2.164, 8.395], [5.191, 2.697, 9.343], [3.861, 0.274, 7.279], [4.289, 0.848, 11.424], [2.281, 0.068, 5.291], [0.871, 9.562, 9.054], [3.84, 9.03, 15.851], [8.786, 5.903, 11.356], [7.798, 9.217, 17.379], [0.52, 6.47, 9.338], [8.963, 1.193, 9.67], [7.907, 8.656, 12.623], [2.841, 0.002, 11.206], [7.872, 6.982, 7.343], [10.147, 10.115, 5.241], [5.003, 0.852, 5.005], [3.256, 6.373, 11.56], [0.801, 8.04, 9.626], [0.218, 3.897, 7.261], [8.014, 2.983, 11.805], [3.149, 3.743, 11.018], [9.927, 5.966, 5.825], [1.153, 6.205, 7.824], [7.431, 8.479, 9.447], [7.592, 0.254, 5.015], [3.074, 9.053, 11.912], [3.555, 4.084, 7.769], [7.92, 4.503, 11.21], [1.146, 5.475, 14.8], [8.586, 3.055, 13.348], [1.578, 3.808, 10.578], [6.264, 4.364, 6.01], [4.146, 5.037, 11.226], [10.074, 10.461, 9.541], [9.481, 6.234, 9.901], [4.898, 4.13, 8.682], [9.151, 2.118, 11.024], [6.743, 2.852, 5.561], [3.355, 4.049, 6.143], [0.95, 3.497, 12.092], [0.94, 9.397, 7.393], [4.732, 4.597, 5.455], [8.635, 9.6, 5.542], [7.415, 0.852, 9.73], [4.205, 9.391, 21.037], [7.919, 6.268, 17.215], [9.353, 9.239, 13.003], [8.166, 4.259, 19.175], [8.083, 2.377, 15.181], [6.974, 0.645, 22.797], [1.676, 9.389, 20.831], [0.434, 2.391, 22.42], [6.973, 7.647, 22.809], [3.85, 10.322, 14.817], [6.973, 4.14, 22.803], [4.53, 4.145, 22.846], [1.916, 2.411, 18.625], [4.53, 7.639, 22.848], [4.209, 2.393, 21.032], [5.354, 8.715, 16.371], [8.262, 0.679, 19.207], [2.883, 5.448, 17.031], [5.831, 4.074, 18.063], [2.735, 0.643, 19.283], [5.679, 2.392, 22.426], [9.452, 9.391, 21.04], [-0.046, 4.319, 13.882], [2.92, 4.107, 19.255], [6.835, 2.347, 18.734], [4.532, 0.644, 22.848], [6.925, 5.9, 20.848], [5.677, 9.391, 22.429], [0.797, 2.378, 14.472], [5.75, 0.733, 18.502], [9.271, 0.32, 17.478], [0.428, 5.892, 22.422], [9.349, 4.626, 17.522], [2.125, 0.966, 15.509], [0.643, 1.062, 17.664], [3.09, 7.641, 21.317], [5.673, 5.892, 22.429], [5.539, 7.545, 18.809], [8.276, 2.351, 17.271], [8.338, 7.643, 21.33], [-0.073, 6.353, 17.872], [6.923, 9.393, 20.844], [6.677, 5.961, 18.799], [4.208, 5.894, 21.029], [9.786, 4.145, 22.85], [0.52, 3.91, 18.307], [1.727, 7.645, 22.795], [8.787, 0.491, 15.446], [9.454, 5.895, 21.036], [1.784, 5.741, 18.608], [6.439, 9.332, 18.784], [8.156, 7.588, 19.263], [3.094, 4.143, 21.314], [5.107, 7.969, 10.677], [5.223, 4.816, 12.387], [1.68, 2.394, 20.831], [2.469, 7.651, 19.077], [1.727, 4.138, 22.788], [1.764, 9.48, 18.617], [3.095, 0.642, 21.314], [8.341, 4.144, 21.329], [9.787, 0.643, 22.849], [9.456, 2.395, 21.036], [0.432, 9.389, 22.421], [9.206, 8.106, 15.763], [8.344, 0.643, 21.326], [1.727, 0.64, 22.785], [10.327, 9.129, 18.133], [7.066, 7.763, 15.672], [1.677, 5.898, 20.835], [9.784, 7.64, 22.853], [6.929, 2.397, 20.842], [1.756, 0.806, 12.054], [9.221, 7.744, 17.656], [4.804, 7.52, 13.268], [5.231, 5.893, 13.76], [6.116, 2.422, 15.144], [6.507, 6.057, 14.933], [9.744, 9.474, 14.691], [5.038, 1.205, 13.497], [1.779, 2.22, 12.992], [0.781, 10.118, 15.151], [9.222, 4.075, 15.604], [7.117, 8.762, 14.04], [2.937, 2.346, 16.892], [3.966, 5.146, 14.736], [2.886, 9.79, 16.992], [3.241, 2.148, 14.019], [5.835, 1.485, 10.375], [4.448, 3.778, 16.28], [6.901, 9.615, 11.714], [2.638, 6.094, 15.385]]}, "notes_on_the_results": {"known_limit": "Where our DFT code holds a lanthanide's 4f shell in the core, it uses pslibrary's PAW files with an added f projector. That projector was set by agreement with VASP, so a repeat in VASP isn't wholly independent. "}, "run_times": ["melt and quench of 2 cells with the learned potential PET-MAD, 64 runs (164 atoms): 3,241 to 6,886 s each on 4 vCPUs (AMD EPYC, Intel Xeon).", "r²SCAN relaxation in our DFT code, 128 runs (164 atoms): 120 to 968 s each on 16 vCPUs (AMD EPYC, Intel Xeon).", "HSE06 single point in our DFT code, 4 runs (164 atoms): 566 to 756 s each on 16 vCPUs (AMD EPYC, Intel Xeon)."]}